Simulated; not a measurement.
{"material": "amorphous Sb₇Te₇₉S₁₄", "nominal_atomic_percent": {"S": 14.0, "Sb": 7.0, "Te": 79.0}, "how_its_cells_were_made": "A learned potential (a NEP) cooled 6 melts of about 100 atoms (starting temperature 1200 K) at 0.7 to 2.1 K/ps, under 0.3 GPa, and another, PET-MAD, annealed them. VASP, in r²SCAN+rVV10 without spin, then relaxed each glass's atoms and volume at 0 K. The melts were cooled under a load, which was chosen to bring six trial glasses near their measured densities. So fast a quench leaves more disorder than a real glass has, and the composition may really crystallise or unmix.", "cell": "Number 5 of 6. One cell's values scatter about the glass's.", "atoms_in_the_cell": {"S": 14, "Sb": 6, "Te": 78}, "structure": {"method": "A learned potential's quench, last relaxed in r²SCAN+rVV10 by our DFT code.", "cubic_cell_side_angstrom": 15.086, "positions_angstrom": {"S": [[4.94, 12.64, 11.66], [8.63, 12.75, 11.43], [8.16, 5.47, 1.82], [5.74, 11.19, 6.26], [6.77, 10.03, 13.22], [9.32, 1.12, 10.01], [6.52, 0.7, 12.27], [5.43, 4.73, 14.8], [6.23, 2.93, 2.9], [10.35, 8.67, 5.7], [4.78, 6.19, 2.9], [4.93, 7.67, 6.17], [9.14, 3.61, 13.12], [13.26, 9.29, 7.0]], "Sb": [[7.5, 14.58, 10.28], [4.2, 14.97, 12.09], [12.35, 7.14, 6.2], [7.25, 3.28, 0.57], [6.22, 6.75, 0.89], [6.86, 12.51, 13.21]], "Te": [[14.33, 9.05, 14.97], [9.91, 0.01, 4.22], [0.63, 0.32, 3.97], [1.81, 6.29, 13.48], [13.83, 4.24, 4.34], [10.42, 1.48, 12.16], [13.38, 7.03, 3.53], [10.94, 3.89, 3.63], [11.51, 11.31, 4.91], [4.04, 0.59, 9.33], [13.2, 2.07, 8.8], [1.75, 1.16, 15.01], [5.73, 9.68, 9.92], [0.55, 8.91, 6.81], [1.45, 2.86, 6.81], [12.27, 2.27, 14.79], [2.61, 6.73, 9.53], [1.67, 4.95, 4.75], [6.5, 13.97, 3.5], [14.95, 6.04, 7.86], [3.98, 8.09, 13.51], [4.53, 3.33, 10.26], [0.52, 11.6, 5.59], [12.6, 9.89, 2.58], [4.19, 12.05, 0.24], [12.16, 4.86, 1.05], [10.37, 6.75, 0.07], [6.93, 4.49, 5.61], [8.67, 11.0, 1.59], [0.23, 12.53, 13.91], [2.93, 12.74, 8.43], [9.33, 7.51, 11.6], [5.53, 13.22, 7.54], [7.43, 9.86, 7.68], [8.98, 9.79, 14.19], [13.7, 6.75, 10.26], [12.48, 4.39, 11.05], [4.81, 6.37, 11.16], [14.68, 12.48, 9.6], [12.23, 12.96, 8.21], [2.61, 14.23, 5.54], [14.23, 3.62, 13.09], [1.09, 13.99, 1.63], [3.83, 1.66, 6.06], [12.29, 7.95, 13.47], [7.64, 1.84, 6.25], [4.79, 1.04, 2.57], [12.13, 13.63, 3.44], [3.22, 9.76, 8.85], [11.52, 13.08, 14.63], [4.25, 5.69, 7.44], [4.73, 11.97, 2.97], [5.83, 0.63, 15.08], [9.14, 14.27, 0.19], [8.57, 11.66, 5.19], [3.82, 8.07, 4.06], [13.8, 10.22, 10.92], [10.39, 2.42, 6.29], [9.92, 8.24, 8.93], [0.79, 6.88, 0.88], [14.47, 15.03, 12.99], [7.96, 5.1, 11.71], [11.99, 13.92, 11.99], [10.02, 1.46, 1.68], [2.84, 9.64, 0.74], [10.32, 4.72, 8.04], [0.82, 1.32, 9.44], [9.04, 13.81, 6.87], [0.15, 10.98, 2.95], [13.69, 15.02, 7.04], [9.25, 7.22, 3.96], [7.38, 9.11, 3.22], [11.02, 10.49, 10.18], [2.47, 4.18, 2.19], [1.94, 3.13, 11.38], [7.59, 5.18, 8.22], [1.59, 11.35, 11.8], [0.15, 2.81, 1.49]]}}, "density": {"method": "The volume that VASP's r²SCAN+rVV10 gave after the learned potential's quench.", "known_error": "It was about 4% under the measured density in 32 chalcogenide glasses and films.", "g_per_cm3": 5.38}, "thermal_conductivity": {"method": "Calculated by the harmonic theory of Allen and Feldman, in r²SCAN+rVV10 without spin, by our plane-wave PAW DFT code. That relaxed the cell's atoms again at its volume, to 0.003 eV/Å, and found its force constants by perturbation theory, at 300 eV and Γ. They were interpolated to 4×4×4 wavevectors. The long-ranged forces of the Born charges are left out in this cell, where the filled and empty levels at that k-point, which may be a defect's, lie within 0.5 eV, and the levels there are smeared by 0.05 eV. A mode's diffusivity sums its couplings to the others by the heat flux, and we gave that sum's delta function a Gaussian's standard deviation of 0.27 meV, which is four spacings of the lower half of the modes. The modes have Bose–Einstein statistics, and the structure is frozen at every temperature. Anharmonicity, the long free paths of sound waves, any electrons' heat and a film's interfaces are left out.", "known_error": "It usually reads low, and it failed its check on changes. For about 35 chalcogenide glasses and films at room temperature, it gave a median of about 0.75 of the measured value, and 0.6 to 1.15 for eight in ten. Most bulk selenides read about 0.7, as did Ge₂Sb₂Te₅, the best-measured film, while one laboratory's films and two Te-rich glasses mostly read high. It followed the changes among bulk Ge–Ga–Se glasses, but among like tellurides it did worse than assuming none. Other temperatures are unchecked, and many such glasses soften or crystallise below 600 K.", "cautions": ["Some of these results are doubtful; see the notes after them."], "at_300_k_w_per_m_k": 0.147, "along_x_y_and_z_at_300_k_w_per_m_k": [0.137, 0.164, 0.14], "by_temperature_w_per_m_k": {"100 K": 0.14, "150 K": 0.144, "200 K": 0.146, "250 K": 0.147, "300 K": 0.147, "400 K": 0.147, "500 K": 0.148, "600 K": 0.148}, "notes_on_the_results": {"cautions": ["In this cell, some interpolated modes away from Γ are imaginary, and are left out."]}}, "notes_on_the_results": {"remarks": ["2 of the 6 melts showed Bragg peaks at first, and ended amorphous only when cooled again, faster."]}, "run_times": ["r²SCAN+rVV10 relaxation, perturbation theory and Allen–Feldman sums in our DFT code (98 atoms): 2,588 s on 16 vCPUs (AMD EPYC)."]}